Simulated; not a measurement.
{"film": "amorphous Ga₂O₃", "defect": "one Cl in place of an O", "series": "Cl atoms in place of O in amorphous Ga₂O₃, from site to site", "method": "Plane-wave PAW DFT in our DFT code, at the one k-point (¼, ¼, ¼) and at the film's own fixed lattice. r²SCAN found the structures, with the middle of a smooth cutoff at 330 eV in the searches and then at 540 eV. HSE06, DD-PBE0 and HISS are single points at those structures, at 510 eV. DD-PBE0 has 1/ε∞ = 0.307 of exact exchange, by the film's calculated ε∞, and HISS is a double range-separated hybrid. An even number of electrons was relaxed without spin, and then tested for a lower magnetic state in r²SCAN, but not in the hybrids. \"HSE06, relaxed\" is no single point, but has each structure converged again in HSE06. At each charge DFT relaxed starting structures about the site. Where a first round of those gave a form of the wanted sort, with an even number of electrons, a learned potential proposed more. The lowest form of that sort was taken, which needn't be the lowest in the cell. Where hops were searched, it then settled, step by step, into any lower minimum that it reaches with its charge kept, either over less than 0.2 eV or, if that minimum is no hop away, by a way no higher than its lowest hop. The film wasn't annealed about it. At +1 it's the ion Cl⁻ at the chosen O's site, or within 2.5 Å of it. At −1, r²SCAN searched for a form that traps two further electrons on metals, of which one lies within 4.2 Å of that site or of the ion. Where there is none, or the level (+1/−1) lies over the conduction edge, it's a shallow donor as far as this search shows, and any such trap is at most metastable. Its starts had the ion at or beside its site, so that form and level are for an ion that has had no time to diffuse away. Parting into a neutral vacancy and a distant ion is often lower, and is estimated apart, where both were calculated. That adds the vacancy's formation energy to that of the added ion that is its cell's lowest in r²SCAN, with no interaction or barrier. Charge 0 wasn't searched, since all three traps of one electron that we tested gave it to the band in a larger cell. A formation energy has the Fermi level at the same method's conduction edge, counts Cl from ½Cl₂ and O from ½O₂ at rest, and has Kumagai and Oba's correction for a charge's images. A level (q/q′) is the Fermi level at which those charges' lowest forms tie. Unless they say otherwise, levels are counted from the same method's conduction edge in the perfect cell, with its atoms at rest, so a positive one is in the band. The valence edge is that cell's highest filled level, and a level under it means that the holes would rather be in the band. Two charges' forms may lie at different places, and what is calculated from both then includes the energy of that move. The edges are from a 2×2×2 mesh through Γ. Electrons that spread over more than a quarter of the atoms are the band's, and give no value. Atoms' charges and spins, lengths and harmonic wavenumbers are r²SCAN's, the last with all but the defect's own atoms held. A free energy adds the ideal gases, those atoms' modes and an O₂'s spin states, less the chosen O's three modes for each O of the film that those atoms include or replace, and no other change in the film's vibrations or edges. To see whether the glass itself had relaxed, each of r²SCAN's forms was undone and relaxed, which can miss a gain. A form one hop away wasn't, and may include one. It's the end of a hop that was recorded, and others may end lower. In, Ga and Zn count as bonded to O, F or N within 2.65, 2.35 and 2.5 Å, and to Cl within 0.35 more. Two anions are bonded within 2.1 Å, or 2.3 with Cl. A metal's count of O leaves out an added O₂. Its bond to O is broken or made if it passes that length by 0.15 Å on both sides. Coordinates are in Å from the middle of the defect's anions, or from the O that has most of a lone hole, as are a form's distances to the chosen site and to other forms. The film's change leaves out any atom that is added or taken out, with its bonds.", "film's_making": "The film is modelled by 8 cubic, periodic and stoichiometric cells of 180 atoms, with no surface and no hydrogen of their own. A learned potential cooled each from a melt, at 10 K/ps from 1,900 to 700 K, at no pressure. r²SCAN relaxed the cells to zero pressure, though a cube keeps a shear stress of about 1 GPa, and aged them: it put a vacancy (neutral, and +2) or a proton at each O, or a hydride beside each metal atom, relaxed, undid that and relaxed again, and kept any form that was over 0.04 eV lower with no O–O or metal–metal bond. A wider search can still find lower ones. A sputtered or ALD film isn't made so, and its structure may differ.", "known_errors": "At 30 sites of ten such defects in three compositions, r²SCAN's search was repeated with up to twice the starts and other random shakes. Of their 55 forms, 51 kept their energy within 0.05 eV. The other four differed by 0.3 to 0.5 eV (20 to 35% of r²SCAN's mean gap), two each way, so a search can miss a lower form. The two that fell were among the five traps beside F or Cl, so the level (+1/−1) may well be too high, there by 0.15 eV. In cells four times as large, relaxed again in r²SCAN at the lower cutoff and with no new search, 55 formation energies moved by 0.13 eV, and 39 levels by 0.12 (root mean squares; both about 9% of that gap). Those of charged added O, of two holes and of two trapped electrons moved by up to 0.5. At the same structures, 16 r²SCAN levels differed in VASP by 0.04 eV, and 47 formation energies by 0.08 (root mean squares; 3 and 6% of that gap). At 15 sites this defect's formation energy at +1 was higher there, by 0.13 eV (9%) on average, for a reason that we haven't traced. From each method's conduction edge, 27 two-electron levels of added O, and of N, F or Cl in an O's place, lay on average 0.60 eV higher in r²SCAN than in the RPA with G₀W₀'s edge, and 0.42 higher in HSE06 (20 and 14% of G₀W₀'s gap). DD-PBE0's and HISS's differed from the RPA's by 2 and 4% of it (root mean squares).", "lab_check": "No energy or level of this defect in an amorphous film was compared with a measurement, so those and their trends with composition are unchecked. In crystals, the enthalpies of making ZnCl₂, GaCl₃ and InCl₃ from their metals' oxides and Cl₂, with O₂ given off, were compared with measured ones, at 298 K and with r²SCAN's harmonic modes. HSE06's were 0.06 eV off for each Cl (a root mean square; 25% of these small enthalpies), within our bar of 0.2 eV, r²SCAN's 28%, DD-PBE0's 24% and HISS's 9%. HSE06's changes between metals were off by 12% of the measured changes, within our bar of 50%. None has dispersion, which would lower these open crystals, so errors may cancel there. HSE06's gap of amorphous InGaZnO₄ is 21% under measured ones, and DD-PBE0's and HISS's are 8 to 9% over.", "cell": {"atoms": "Ga72 O108", "side_Å": 12.95, "film's_density_g/cm³": 5.26}, "site": "cell 1, site 108 (Ga3), an O that was chosen at random, apart from its cell's others", "that_O_in_the_perfect_film": {"its_metals_(and_how_many_O_each_has)": "Ga at 1.81 Å (5 O), Ga at 1.89 Å (5 O), Ga at 1.90 Å (4 O)", "Bader_charge_e": -1.32, "electron's_potential_energy_over_the_mean_at_O_eV": -0.1, "atoms_within_3.5_Å_of_it_xyz": "O 0.00 0.00 0.00; Ga 0.19 -0.83 1.60; Ga -1.57 0.21 -1.03; Ga 1.12 0.94 -1.22; O -0.42 1.12 -2.23; O 1.93 0.60 1.67; O -1.77 -1.32 1.77; O -2.68 0.88 0.37; O 1.10 2.61 -0.41; O -1.87 -1.64 -1.51; O 1.99 -0.33 -2.20; O 0.86 -2.75 -1.10; Ga 1.51 2.38 1.37; O 0.95 -2.56 1.66; O -0.10 -0.13 3.31; Ga -2.70 0.25 2.13"}, "cell's_gap_eV": {"r²SCAN": 2.5, "HSE06": 3.66, "DD-PBE0": 4.97, "HISS": 4.72, "HSE06, relaxed": 3.69}, "calculated_static_permittivity_in_the_correction": 11.1, "charges": [{"charge": "+1", "starting_structures": "26", "it_is": "a chloride ion", "its_anions": [{"atom": "Cl", "its_metals_(and_how_many_O_each_has)": "Ga at 2.33 Å (4 O), Ga at 2.41 Å (4 O), Ga at 2.51 Å (4 O)", "Bader_charge_e": -0.64}], "from_the_chosen_site_Å": 0.39, "film's_change": {"furthest_move": "Ga by 1.35 Å", "move_over_0.5_Å": "3 Ga and 2 O", "bonds_broken": "3 Ga–O", "bonds_made": "4 Ga–O"}, "atoms_within_3.5_Å_xyz": "Cl 0.00 0.00 0.00; Ga -1.94 0.39 -1.22; Ga 1.04 -0.62 2.08; Ga 0.99 1.43 -1.81; O -0.78 1.34 -2.34; O 1.96 0.95 1.79; O 0.67 -2.42 1.54; O 0.79 2.81 -0.57; O 0.51 -2.69 -1.23; O 1.58 -0.19 -2.59; Ga 1.23 2.56 1.21; O -2.15 -1.47 -1.66; O -0.48 0.04 3.08; O -2.96 1.00 0.24; O -2.41 -1.30 1.82", "its_own_atoms'_wavenumbers_cm⁻¹": [326, 214, 148], "formation_energy_eV": {"r²SCAN": 2.89, "HSE06": 3.24, "DD-PBE0": 3.75, "HISS": 3.75, "HSE06, relaxed": 3.26}, "of_which_the_images'_correction_in_r²SCAN_eV": 0.08, "to_add_for_a_free_energy_eV": {"against": "1 bar of Cl₂ and 0.2 bar of O₂"}}, {"charge": "−1", "starting_structures": "47, of which 21 shared their charge with a band, or had no bond to hold it", "it_is": "a chloride ion, with two electrons trapped near it", "its_anions": [{"atom": "Cl", "its_metals_(and_how_many_O_each_has)": "Ga at 2.22 Å (4 O)", "Bader_charge_e": -0.66}], "trapped_electrons": {"of_the_highest_filled_level": "Ga with 3 O has 18% (and gains 0.61 e), Ga with 3 O has 18% (and gains 0.66 e)", "closest_of_those_metals": "Ga–Ga at 2.44 Å, against 3.34 in the perfect film"}, "from_the_chosen_site_Å": 2.53, "film's_change": {"furthest_move": "O by 0.91 Å", "move_over_0.5_Å": "2 O and 4 Ga", "bonds_broken": "3 Ga–O", "bonds_made": "4 Ga–O"}, "atoms_within_3.5_Å_xyz": "Cl 0.00 0.00 0.00; Ga -1.10 1.40 -1.33; O -0.95 -0.16 -2.55; O -0.72 0.96 2.45; O 2.73 0.07 -0.22; Ga -2.11 -0.39 1.94; O 1.20 -2.71 0.52; Ga 2.51 -1.36 1.04; Ga -0.84 -1.99 -2.24; O 1.38 -1.10 2.57; O -1.64 -2.58 -0.64; O -1.38 2.89 -0.02; Ga 1.04 0.63 2.98; Ga -0.55 -3.10 0.75; O 1.47 2.86 -0.37; Ga -1.04 2.68 1.77; O -1.51 -2.24 2.12; O -2.93 1.23 -1.42", "its_own_atoms'_wavenumbers_cm⁻¹": [320, 221, 156], "trapped_electrons'_Kohn–Sham_level_from_the_conduction_edge_eV": {"r²SCAN": -1.82, "HSE06": -2.62, "DD-PBE0": -3.79, "HISS": -3.37, "HSE06, relaxed": -2.64}, "formation_energy_eV": {"r²SCAN": 2.92, "HSE06": 2.82, "DD-PBE0": 2.35, "HISS": 2.74, "HSE06, relaxed": 2.79}, "of_which_the_images'_correction_in_r²SCAN_eV": 0.08, "to_add_for_a_free_energy_eV": {"against": "1 bar of Cl₂ and 0.2 bar of O₂"}}], "between_the_charges'_forms_in_r²SCAN_Å": {"+1 and −1": 2.2}, "levels_from_the_conduction_edge_eV": {"(+1/−1)": {"r²SCAN": 0.01, "HSE06": -0.21, "DD-PBE0": -0.7, "HISS": -0.5, "HSE06, relaxed": -0.24}}, "stablest_of_these_charges_at_the_conduction_edge,_before_any_hop": {"r²SCAN": "+1", "HSE06": "−1", "DD-PBE0": "−1", "HISS": "−1", "HSE06, relaxed": "−1"}, "those_methods_agree_on_it": false, "formation_energy_of_this_site's_bare_vacancy,_before_any_settling_elsewhere,_by_charge_eV": {"+2": {"r²SCAN": 6.23, "HSE06": 6.64, "DD-PBE0": 7.87, "HISS": 7.94, "HSE06, relaxed": 6.68}, "0": {"r²SCAN": 3.72, "HSE06": 3.59, "DD-PBE0": 3.74, "HISS": 4.07, "HSE06, relaxed": 3.58}}, "energy_of_filling_it_from_½Cl₂,_with_electrons_at_the_conduction_edge_eV": {"from charge 0 to +1": {"r²SCAN": -0.83, "HSE06": -0.35, "DD-PBE0": 0.01, "HISS": -0.32, "HSE06, relaxed": -0.32}, "from charge +2 to +1": {"r²SCAN": -3.34, "HSE06": -3.4, "DD-PBE0": -4.12, "HISS": -4.19, "HSE06, relaxed": -3.42}}, "if_it_parts_into_that_vacancy_and_a_distant_ion": {"added_ions_compared_in_this_cell": 1, "formation_energy_of_the_lowest_at_−1_eV": {"r²SCAN": -1.06, "HSE06": -1.04, "DD-PBE0": -1.65, "HISS": -1.6, "HSE06, relaxed": -1.06}, "its_sum_with_the_neutral_vacancy's_eV": {"r²SCAN": 2.66, "HSE06": 2.55, "DD-PBE0": 2.09, "HISS": 2.47, "HSE06, relaxed": 2.52}, "that_sum_over_the_searched_form_at_−1_eV": {"r²SCAN": -0.25, "HSE06": -0.28, "DD-PBE0": -0.26, "HISS": -0.27, "HSE06, relaxed": -0.27}, "level_(+1/−1)_with_that_sum,_from_the_conduction_edge_eV": {"r²SCAN": -0.11, "HSE06": -0.35, "DD-PBE0": -0.83, "HISS": -0.64, "HSE06, relaxed": -0.37}}, "notes": ["At charge +1, this is the form into which it settled while its hops were searched, 0.19 eV under the first search's lowest in r²SCAN. ", "At charge −1 the ion lies 2.5 Å from its site, so that form may be better seen as an added ion near a neutral vacancy.", "At charge +1, the film doesn't go back once the defect is undone, but in r²SCAN stays 0.15 eV over where it began.", "In r²SCAN it's a shallow donor here, unless the ion can leave its site behind, and this form at −1 is at most metastable."], "note_on_the_runs": "A run of rough relaxations has up to four, with the time of all and the steps of the longest.", "run_times": ["rough r²SCAN relaxations of a search, in our DFT code, 43 runs (180 atoms): 117 to 2,306 s each on 4 vCPUs (AMD EPYC, AMD EPYC 9755, Intel Xeon).", "relaxations with a learned potential, and not DFT (180 atoms): 6 s on one shared H100.", "r²SCAN relaxation and single point, in our DFT code, 4 runs (180 atoms): 177 to 332 s each on 8 vCPUs (AMD EPYC, AMD EPYC 9755).", "single points in HSE06, DD-PBE0, HISS, with the search for lower states, in our DFT code, 2 runs (180 atoms): 716 to 1,784 s each on 16 vCPUs (AMD EPYC 9755, AMD EPYC 9R45).", "HSE06 relaxation and single point, in our DFT code, 2 runs (180 atoms): 367 to 500 s each on 16 vCPUs (AMD EPYC 9R45).", "r²SCAN force constants by finite differences, in our DFT code, 3 runs (180 atoms): 209 to 440 s each on 8 vCPUs (AMD EPYC, Intel Xeon).", "the molecule Cl₂ in each method, with its modes, in our DFT code (2 atoms): 120 s on 8 vCPUs (AMD EPYC).", "the molecule O₂ in each method, in our DFT code (2 atoms): 46 s on one H200.", "r²SCAN force constants by finite differences, in our DFT code (180 atoms): 10 s on one H200.", "single points in HSE06, DD-PBE0, HISS, with the search for lower states, in our DFT code (180 atoms): 39 s on one H100.", "HSE06 relaxation and single point, in our DFT code (180 atoms): 21 s on one H100.", "rough r²SCAN relaxations of a search, in our DFT code (180 atoms): 8 s on one H200.", "r²SCAN relaxation and single point, in our DFT code (180 atoms): 22 s on one H200.", "single points in HSE06, DD-PBE0, HISS, with the search for lower states, in our DFT code (180 atoms): 41 s on one H200.", "HSE06 relaxation and single point, in our DFT code (180 atoms): 21 s on one H200.", "single points in r²SCAN, HSE06, DD-PBE0, HISS, with the search for lower states, in our DFT code (180 atoms): 126 s on one H200.", "single points in HSE06, with the search for lower states, in our DFT code (180 atoms): 99 s on one H200."]}